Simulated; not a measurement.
{"formula": "CsMn(CN)3", "space_group": "Fm-3m", "property": "phonon spectrum", "method": {"name": "harmonic phonons by finite displacements in r²SCAN", "program": "The DFT code for the forces and phonopy 4.13 for the interpolation, with our own scripts for the force constants and sums", "known_error": "Our tests against measurement had no spectrum whose electrons changed their state."}, "notes": ["The remaining notes are on the crystal's structure and ground state.", "Without a U, r²SCAN can turn an insulating salt or complex with moments into a metal.", "r²SCAN can give a metal moments that are too large, or that the real one lacks, and can choose the wrong order."], "caution": "Some of these results are doubtful; see the notes after them.", "values": {"has_imaginary_modes": null, "highest_frequency_cm-1": null, "mean_frequency_cm-1": null, "zero_point_energy_meV_per_atom": null, "vibrational_entropy_J_per_K_mol_atoms": null, "isochoric_heat_capacity_J_per_K_mol_atoms": null}, "structure": {"cell": {"a": 10.053}, "sites": [["Cs", "8c", 0.25, 0.25, 0.25], ["Mn", "4a", 0, 0, 0], ["Mn", "4b", 0.5, 0.5, 0.5], ["C", "24e", 0.1902, 0, 0], ["N", "24e", 0.3071, 0, 0]], "relaxed_in": "r²SCAN", "starting_structure": "a measured one from the Crystallography Open Database"}, "ground_state": {"method": "r²SCAN", "program": "dft", "energy_above_hull_meV_per_atom": 95, "magnetic_order": "ferromagnetic"}, "notes_on_the_results": {"notes": ["Those differ slightly, which adds to the error of any difference between the runs, and can by itself fail a check.", "The spectrum isn't settled, since shifts of the atoms by about 0.003 Å changed the energy or the moments by more than harmonic forces allow.", "So the following numbers, which the forces give all the same, don't count as values. They may be far off, and show neither that the crystal is stable nor that it would distort. They were found by frozen waves at 4 distinct wavevectors, interpolated by phonopy from a superlattice that is at least 14 Å across. Its magnetic state has less symmetry than its space group, as has any distortion that comes with it, which can split modes, and where it makes two kinds of one named point, the softer is listed. The lowest mode is 502i cm⁻¹ at Γ.", "At Γ the optical modes are at 502i, 14i (×2), 56, 62 (×2), 63, 85 (×2), 96, 253 (×2), 257, 257 (×2), 264 (×2), 269, 356 (×2), 359, 361 (×2), 367, 373, 501, 503 (×2), 503 (×2), 521, 527, 529, 534 (×2), 539, 611, 615 (×2), 1948, 1948, 2031 (×2), 2044 and 2145 cm⁻¹. The whole spectrum's top is 2162 cm⁻¹.", "On the zone's boundary, where a wave doubles the cell, the lowest mode at each point is 414i cm⁻¹ at L and 414i cm⁻¹ at X.", "With every imaginary mode, which is 10.2% of all, taken as a real one of the same size, the sums over the zone give a mean frequency of 526 cm⁻¹, a zero-point energy of 97.7 meV per atom, and at 298 K an entropy of 21.4 and a heat capacity of 17.4 J/(K·mol of atoms). The lowest gap in the spectrum runs from 690 to 1599 cm⁻¹.", "The remaining notes are on the crystal's structure and ground state.", "Its volume ends 15% smaller than in the measured structure from which it began, which is beyond the usual error.", "An atom of Mn has a shortest bond of 1.94 Å, against 2.19 in the starting structure. So it may have ended in a lower spin state than the real crystal's, and then the structure, moments and gap aren't the real one's."]}, "run_times": {"this_property": ["r²SCAN single point (16 atoms, 6×6×6 k-mesh, spin-polarised): 35 s on 16 vCPUs (Intel Xeon).", "r²SCAN single point, 43 runs (spin-polarised): from 58 s (16 atoms, 6×6×6 k-mesh) to 8.2 min (32 atoms, 108 k-points) on 16 vCPUs, summing to 2.6 h.", "phonopy, phonon spectrum and thermal properties from given force constants (16 atoms): 2 s on 4 vCPUs (AMD EPYC).", "Together these used 42 vCPU-hours."]}}